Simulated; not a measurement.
{"property": "XPS core-level shifts at a defect", "host": "diamond", "formula": "C", "space_group": "Fd-3m", "defect": "N on a site of C next to O on a site of C", "symbol": "N_C–O_C(-1)", "charge": -1, "series": ["Core-level shifts of N in diamond", "Core-level shifts of O in diamond", "Core-level shifts of the host's atoms around a guest on a site of C next to O on a site of C in diamond"], "method": "Every value is calculated by DFT, and not measured, in the plane-wave PAW program VASP 6.6.1. The cell has 216 sites, on a lattice from r²SCAN in our DFT code, with one mean-value k-point, a cutoff of 410 eV and the PAW files C, N and O. The start is the lowest state of this charge in an earlier search of many sites, shapes and spins, in r²SCAN and HSE06. Its relaxation is in the meta-GGA r²SCAN, as a closed shell. That state's bonds, charges and core levels are used to choose at most three atoms, within 5.5 Å of the defect. On that structure, r²SCAN, the screened hybrid HSE06 and the GGA PBEsol give each one's binding energy as the difference of two total energies (ΔSCF), without and with a whole core hole. Its electron leaves the cell, the valence electrons relax, and the atoms and the other core electrons are held. The hole has no spin, and there is no spin–orbit coupling. Such an energy holds a constant of the PAW file, so only its shift is given, from a reference in the same supercell. Our own code aligns each cell with the perfect one by its far atoms' core levels, and takes out the potential of a charged defect's images, as Kumagai and Oba's point charges (Phys. Rev. B 89, 195205) in the crystal's calculated static permittivity. The warm-ups start from neutral atoms' density, which in a charged cell draws a harmless warning from VASP's mixer (BRMIX).", "definitions": "A positive shift is to a higher binding energy. It's that between two peaks of one sample, with one Fermi level, in the limit of few defects. A defect that moves the Fermi level also moves all the peaks together, which isn't counted. A charged defect's own potential is counted, with no screening by free carriers or by a nearby defect of the other sign. The initial-state part is from the Kohn–Sham core level in the ground state, and the screening part is the rest, which is negative where the electrons screen the hole better than at the reference. The final state is the one that an SCF with a closed shell reached, and there are no satellites, widths or intensities. Few atoms lie beside a dilute defect, so a shift doesn't show that its peak could be seen. A small v is a vacancy.", "lab_check": "This method missed its lab check, whose mark was a mean miss of 25%. On 36 shifts of a host's atom with one or two known bonds changed, r²SCAN's mean miss was 0.63 eV, or 56% of the measured shifts' mean size (59% in HSE06 and 52% in PBEsol). Of the 34 that were measured at 0.3 eV or more, it gave 33 the right sign and 1 almost no shift, but it gave the smaller shift of Si–H in silicon the wrong sign. All are lines of O, C, Si, Ge or As, so no metal's line was checked, and none was measured at a lone defect in a bulk crystal. They are of the same bond at a surface, at an interface or in a film, where its strain, screening and charge differ. Our shift was too large in 13 of the 14 where our defect was charged (mostly O–H), and too small in 15 of the 22 where it was neutral. On 6 shifts between two forms of a guest, mostly in heavily doped or implanted samples, r²SCAN's mean miss was 2.55 eV (89%), with every sign right. Most of that miss is from two shifts in SiO₂ between forms of opposite charge, which it made about 2.5 times too large.", "known_error": "In our tests in r²SCAN, a cell about twice as large moved 35 shifts at 16 charged defects by a mean 0.02 eV (1.5% of their mean size) and at most 0.08, and 12 shifts at 6 neutral ones by a mean 0.04 eV (6%) and at most 0.15, at a deep defect in silicon. A cutoff of 600 eV with harder PAW files for the light elements moved 20 shifts by a mean 0.01 eV (0.7%). Like atoms' core levels in the perfect cells differ by up to 0.04 eV, and mostly by under 0.01, so a shift of under 0.1 eV means little. Searching 61 defects again, with three times the random moves, found a lower state at 7 of their 183 stable charges (4%).", "notes": ["With one k-point, atoms that should be alike beside a deep defect in silicon can differ in their places and shifts, and the most shifted of them is the one given. This host has shown the same error."], "lines": [{"line": "N 1s", "atom": "N1", "which": "the defect's own N", "neighbours_in_r²SCAN": "3 C at 1.44 to 1.46 Å", "against": "the line of N_C(+1) in the same crystal", "shift_eV": {"r²SCAN": -5.02, "HSE06": -5.2, "PBEsol": -4.99}, "agreement_between_methods": "The three methods agree on the sign. They span 0.21 eV, or 4% of their mean size.", "parts_in_r²SCAN_eV": {"initial_state": -5.7, "screening": 0.68}, "alignment_and_images_included_in_r²SCAN_eV": -1.26, "reference_sites_in_r²SCAN": [{"neighbours": "4 C at 1.56 Å"}]}, {"line": "O 1s", "atom": "O2", "which": "the defect's own O", "neighbours_in_r²SCAN": "2 C at 1.37 Å", "against": "the line of O_i(0) in the same crystal", "shift_eV": {"r²SCAN": -1.3, "HSE06": -1.34, "PBEsol": -1.28}, "agreement_between_methods": "The three methods agree on the sign. They span 0.06 eV, or 5% of their mean size.", "parts_in_r²SCAN_eV": {"initial_state": -0.74, "screening": -0.56}, "alignment_and_images_included_in_r²SCAN_eV": -0.68, "reference_sites_in_r²SCAN": [{"neighbours": "2 C at 1.27 Å"}]}, {"line": "C 1s", "atom": "C4", "which": "the C whose bonds the defect changes most, or one of several such, which is on or near a site of its own, 1.4 Å from the nearest part of the defect", "neighbours_in_r²SCAN": "1 O at 1.37 Å and 3 C at 1.51 to 1.58 Å", "against": "the line of C in the perfect crystal", "shift_eV": {"r²SCAN": 0.51, "HSE06": 0.51, "PBEsol": 0.42}, "agreement_between_methods": "The three methods agree on the sign. They span 0.09 eV, or 19% of their mean size.", "parts_in_r²SCAN_eV": {"initial_state": 0.45, "screening": 0.06}, "alignment_and_images_included_in_r²SCAN_eV": -0.61, "reference_sites_in_r²SCAN": [{"neighbours": "4 C at 1.54 Å"}]}], "structure_in_r²SCAN": {"shape": "One N lies 0.32 Å from a 4-fold site of C, with 3 C at 1.44 to 1.46 Å. One O lies 0.45 Å from a 4-fold site of C, with 2 C at 1.37 Å. Those two atoms are 2.11 Å apart.", "largest_force_eV_per_Å": 0.02, "triplet_above_the_closed_shell_at_this_structure_and_k_point_eV": 1.39, "nearest_and_most_shifted_atoms": {"columns": "atom, x, y and z (Å from the defect's middle), and initial-state shift (eV; C 1s, N 1s and O 1s) from its own site in the perfect crystal, or for one of the defect's own atoms from its reference", "rows": ["N1 0.768 -0.512 0.515 -5.70", "O2 -0.767 0.512 -0.515 -0.74", "C3 -1.353 -0.327 -1.426 +0.44", "C4 -1.350 1.428 0.328 +0.45", "C5 1.487 0.498 1.241 -0.04", "C6 1.487 -1.239 -0.496 -0.04", "C7 -0.269 -1.239 1.241 +0.16", "C8 0.731 1.590 -1.583 -4.56", "C9 -2.156 -1.251 -0.549 -0.69", "C10 -2.155 0.551 1.253 -0.68", "C11 -2.151 0.559 -2.351 -0.79", "C12 -2.149 2.353 -0.558 -0.78", "C13 2.381 -0.342 2.151 -0.76", "C14 2.381 -2.149 0.344 -0.76", "C15 0.570 -2.144 2.146 -0.65", "C16 -0.329 -1.179 -2.283 -0.48", "C17 2.340 1.427 0.329 -0.86", "C18 -0.284 2.337 -2.334 -1.38", "C19 1.472 0.591 -2.329 -1.45", "C20 1.472 2.332 -0.588 -1.46", "C21 0.561 3.242 -3.240 -1.05", "C22 2.374 1.436 -3.243 -1.14", "C23 2.376 3.246 -1.434 -1.16"]}, "references": {"N_C(+1)": "One N lies on a 4-fold site of C, with 4 C at 1.56 Å.", "O_i(0)": "One O lies 0.88 Å from a 4-fold site of C, with 2 C at 1.27 Å. Of the host's other atoms, these have drawn apart: C–C from 1.54 to 2.38 Å."}, "primitive_cell_Å": ["0.0000 1.7799 -1.7799", "-1.7799 -1.7799 0.0000", "0.0000 1.7799 1.7799"], "supercell_matrix": [[-3, 0, 3], [-3, 0, -3], [-3, -6, -3]], "nearest_image_Å": 10.7}, "run_times": ["r²SCAN relaxation in VASP, with core levels and a triplet's single point, 3 runs (216 to 217 atoms): 276 to 495 s each on 16 vCPUs (AMD EPYC, Intel Xeon).", "r²SCAN relaxation of the perfect cell in VASP, with core levels and Bader charges (216 atoms): 156 s on 16 vCPUs (AMD EPYC).", "r²SCAN single point in VASP, and its Bader charges in critic2 (216 atoms): 141 s on 16 vCPUs (AMD EPYC).", "r²SCAN single points without a core hole and with each, in VASP, from a semilocal warm-up, 4 runs (216 to 217 atoms): 153 to 357 s each on 16 vCPUs (AMD EPYC, Intel Xeon).", "HSE06 single point without a core hole, in VASP, from a semilocal warm-up, 4 runs (216 to 217 atoms): 314 to 394 s each on 16 vCPUs (AMD EPYC, Intel Xeon).", "HSE06 single point with a core hole, in VASP, from a semilocal warm-up, 6 runs (216 to 217 atoms): 276 to 412 s each on 16 vCPUs (AMD EPYC, Intel Xeon).", "PBEsol single points without a core hole and with each, in VASP, from a semilocal warm-up, 4 runs (216 to 217 atoms): 142 to 228 s each on 16 vCPUs (AMD EPYC).", "PBEsol single point without a core hole, in VASP, from a semilocal warm-up (216 atoms): 80 s on 16 vCPUs (AMD EPYC)."]}